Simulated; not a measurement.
{"formula": "Sc2RhGa2", "space_group": "C2/m", "property": "orbital make-up of the electronic states", "method": {"name": "r²SCAN, with Löwdin's projections of the states", "program": "our DFT code", "known_error": "In our tests on 61 crystals, our DFT code and VASP agreed within 0.05 eV on a centre and 1 point on a share nine times in ten, but another choice of orbitals often changes a share by 10 to 60% of itself, and typically moves a centre by 0.1 eV, or by 0.3 for an early metal's d and 0.7 for a metal's p."}, "notes": ["Our DFT code projects the states on free atoms' orbitals, made orthogonal by Löwdin's method, and our own script averages over energy, so counts and shares are approximate.", "A shell's centre is the mean energy of the middle 80% of its filled states, over all its element's atoms, and its marks are the means around their 10% and 90% points. Its count includes its share of the bonds, so a formally empty shell has one too.", "Energies are from the Fermi level, and states are counted down to −12 eV, or −17 for Sc 3d, Ga 4s and Ga 4p. A shell may have gaps between its marks, so its centre is a mean and needn't be a level. Weight in a distant band can pull a mark far out, and the centre too.", "Densities of states are of both spins, and are converged to about 5%, except beside narrow peaks and in dips. Those at the Fermi level are averaged over about 0.1 eV, so beside a steep edge they take in its tail.", "The rest of the states lies in shells that aren't named, such as most elements' outer s, or in no orbital, as between the atoms. Most metals' empty p shells aren't projected on, so their neighbours' counts and shares take in part of that weight.", "The d shell of Sc is wide enough to take in part of the neighbours' states, so its weight in the filled states and at the Fermi level can be too high."], "caution": "The crystal's structure or ground state is in some doubt; see the notes after the results.", "values": {"filled_shells": {"Sc 3d": {"electrons_per_atom": 1.7, "centre_eV": -1.77, "lower_mark_eV": -5.2, "upper_mark_eV": -0.2}, "Rh 4d": {"electrons_per_atom": 8.4, "centre_eV": -2.69, "lower_mark_eV": -4.1, "upper_mark_eV": -1.4}, "Ga 4s": {"electrons_per_atom": 1.2, "centre_eV": -6.63, "lower_mark_eV": -8.5, "upper_mark_eV": -2.5}, "Ga 4p": {"electrons_per_atom": 2.5, "centre_eV": -2.47, "lower_mark_eV": -5.8, "upper_mark_eV": -0.4}}, "states_at_the_fermi_level_per_eV_per_atom": 0.55, "mean_states_per_eV_per_atom_in_ranges_from_the_fermi_level": {"−1.5 to 0 eV": 0.65, "−0.3 to 0 eV": 0.67, "0 to 0.3 eV": 0.55, "0 to 1.5 eV": 0.68}, "shares_at_the_fermi_level_percent": {"Sc 3d": 49, "Ga 4p": 30, "Rh 4d": 13, "Ga 4s": 2, "the rest": 6}, "states_at_the_fermi_level_per_eV_per_atom_of_its_element": {"Sc 3d": 0.67, "Rh 4d": 0.36, "Ga 4s": 0.027, "Ga 4p": 0.42}}, "structure": {"cell": {"a": 10.345, "b": 3.837, "c": 10.185, "beta": 115.12}, "sites": [["Sc", "4i", 0.003, 0, 0.3251], ["Sc", "4i", 0.189, 0, 0.1225], ["Rh", "4i", 0.2896, 0, 0.668], ["Ga", "4i", 0.3603, 0, 0.449], ["Ga", "4i", 0.467, 0, 0.1074]], "relaxed_in": "r²SCAN", "starting_structure": "a calculated one from the Alexandria database"}, "ground_state": {"method": "r²SCAN", "program": "our DFT code", "energy_above_hull_meV_per_atom": 63, "magnetic_order": "none"}, "notes_on_the_results": {"notes": ["Within 1.5 eV of the Fermi level the density of states, per eV and atom and averaged over about 0.1 eV, is highest (0.81) at +0.90 eV. Within 1.5 eV of the Fermi level it is lowest (0.53) at +0.10 eV.", "The remaining notes are on the crystal's structure and ground state.", "Started from a learned potential's guess instead, DFT relaxes the crystal into another form, with space group C2/m and 18.33 Å³ per atom, which is 3 meV per atom lower."]}, "run_times": {"this_property": ["Our DFT code, r²SCAN single point with density of states (10 atoms, 10×10×10 k-mesh, 19×19×19 k-mesh for the density of states): 2.3 min on 16 vCPUs (AMD EPYC)."]}}